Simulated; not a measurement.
{"formula": "SrLaMnTaO6", "space_group": "Pc", "property": "surface energy and band edges", "of": {"face": "(0 1 0)", "termination": "O, with O at 0.11 Å and SrO at 1.05 Å beneath it as cut"}, "method": {"name": "r²SCAN+U (U = 1.7 eV on Mn) on a slab, with HSE06 for the band edges that are marked so", "program": "dft", "known_error": "Magnets with a gap are untested, and on ten faces of other crystals ionisation energies were on average 0.8 eV too low in r²SCAN and 0.4 eV off in HSE06, and up to 1.7 and 1.1 too low. No slab in those tests had a U."}, "notes": ["The slab was started in the crystal's magnetic order, and no other was tried at the face.", "The band edges are the crystal's own, and leave out the face's states in the gap.", "The moments are sizes, for each element's outermost atoms, however deep those lie. Each is within a sphere whose radius is about 0.4 of its atom's shortest bond, so a change in that bond at the face changes the value by that alone.", "The cut breaks 13.1 Sr–O (2.61 to 2.80 Å), 4.4 Mn–O (2.17 Å) and 4.4 Ta–O (1.99 Å) bonds per nm², for the two new faces together.", "With a U, the d or f electrons at a face may have several states, and no other was sought.", "The slab is bare and stoichiometric. A learned potential (PET-OMat) chose its cut and starting positions, from which r²SCAN+U relaxed it, with its middle held. A reconstruction may have been missed.", "The values leave out spin–orbit coupling.", "The remaining notes are on the crystal's structure and ground state.", "In our tests on oxides of divalent Mn or Ni, the gap in r²SCAN with a U was mostly too narrow, by up to 1.8 eV.", "r²SCAN+U can choose the wrong magnetic order, or give one to a crystal that really has none."], "values": {"surface_energy_J_per_m2": 1.2, "ionisation_energy_eV": 4.99, "electron_affinity_eV": 1.95, "ionisation_energy_hse06_eV": 5.62, "electron_affinity_hse06_eV": 1.53, "gap_at_face_eV": 2.94, "filled_surface_states_above_valence_top_eV": 0.11, "tensile_surface_stress_averaged_over_directions_N_per_m": 0.8, "outer_atoms_move_out_from_slab_middle_A": {"O": -0.32}, "moment_within_spheres_of_topmost_atoms_μB": {"Mn": 4.01}, "their_moment_within_spheres_in_the_crystal_μB": {"Mn": 4.22}}, "structure": {"cell": {"a": 5.681, "b": 5.791, "c": 9.863, "beta": 125.13}, "sites": [["Sr", "2a", 0, 0.2137, 0], ["La", "2a", 0.4795, 0.2973, 0.4973], ["Mn", "2a", 0.2414, 0.2455, 0.7498], ["Ta", "2a", 0.7424, 0.2467, 0.2502], ["O", "2a", 0.0751, 0.0564, 0.2978], ["O", "2a", 0.4303, 0.4508, 0.2131], ["O", "2a", 0.5089, 0.038, 0.7021], ["O", "2a", 0.5799, 0.2793, 0.0124], ["O", "2a", 0.8865, 0.2251, 0.4894], ["O", "2a", 0.9933, 0.48, 0.7975]], "relaxed_in": "r²SCAN+U (U = 1.7 eV on Mn)", "starting_structure": "a calculated one from the Materials Project", "slab": {"atoms": 120, "thickness_A": 17.4, "surface_cell": {"a": 5.68, "b": 16.13, "gamma": 90.0}}}, "ground_state": {"method": "r²SCAN+U", "program": "dft", "energy_above_hull_meV_per_atom": 0, "magnetic_order": "antiferromagnetic"}, "notes_on_the_results": {"notes": ["Another cut of this face gives 1.16 J/m²."]}, "run_times": {"this_property": ["The learned potential PET-OMat, first guess at the structure, which DFT may not use (40 atoms): 11 s on 4 vCPUs (AMD EPYC).", "The learned potential PET-OMat, screening and relaxations of candidate slabs, 5 runs: from 85 s (at most 96 atoms, 1 face) to 7.6 min (at most 200 atoms, 10 faces) on 16 vCPUs, summing to 14 min.", "r²SCAN+U relaxation in a fixed cell, 8 runs (spin-polarised, cell with vacuum): from 1.8 min (80 atoms, 3 k-points, 9 steps) to 7.7 min (80 atoms, 28 k-points, 6 steps) on 16 vCPUs (AMD EPYC), summing to 26 min.", "r²SCAN+U relaxation in a fixed cell (120 atoms, 28 k-points, spin-polarised, cell with vacuum, 7 steps): 11 min on 32 vCPUs (AMD EPYC).", "r²SCAN+U single point, 23 runs (spin-polarised): from 32 s (40 atoms, 24 k-points) to 12 min (80 atoms, 60 k-points, cell with vacuum) on 16 vCPUs, summing to 90 min.", "r²SCAN+U single point, 5 runs (120 atoms, spin-polarised, cell with vacuum): from 13 min (60 k-points) to 21 min (50 k-points) on 32 vCPUs (AMD EPYC), summing to 79 min.", "r²SCAN+U single point with band energies, 5 runs (spin-polarised): from 19 s (40 atoms, 12 k-points, bands at 1 k-point) to 10 min (120 atoms, 8 k-points, bands at 22 k-points, cell with vacuum) on 16 vCPUs (AMD EPYC), summing to 30 min.", "HSE06 single point with band energies (40 atoms, 12 k-points, bands at 4 k-points, spin-polarised): 2.2 min on 16 vCPUs (AMD EPYC).", "HSE06 single point, 4 runs (80 atoms, spin-polarised, cell with vacuum): from 4.2 min (3 k-points) to 17 min (12 k-points) on 16 vCPUs (AMD EPYC), summing to 34 min.", "Together these used 100 vCPU-hours.", "These runs were for 7 cuts of its faces together."]}}